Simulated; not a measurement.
{"formula": "BaCa2Ag2", "space_group": "Cmc2_1", "property": "electric field gradients and quadrupole couplings", "method": {"name": "r²SCAN", "program": "dft", "known_error": "In our tests on 74 crystals, 83 quadrupole couplings of various elements lay typically 10% from the measured ones, and within 25% four times in five, though small ones can be far off."}, "notes": ["The gradients are for atoms at rest. Vzz is the tensor's principal value of largest size. A coupling is the size of eQVzz/h, for the isotope's tabulated quadrupole moment Q (Stone, IAEA, INDC(NDS)-0833, 2021). A site's number counts its element's sites in the structure's order."], "caution": "Some of these results are doubtful; see the notes after them.", "structure": {"cell": {"a": 4.518, "b": 15.14, "c": 9.869}, "sites": [["Ba", "4a", 0, 0.0911, 0], ["Ca", "4a", 0, 0.187, 0.3764], ["Ca", "4a", 0, 0.3852, 0.1467], ["Ag", "4a", 0, 0.2611, 0.6769], ["Ag", "4a", 0, 0.4403, 0.814]], "relaxed_in": "r²SCAN", "starting_structure": "a calculated one from the Alexandria database"}, "values": {"sites": {"Ba": {"Vzz_1e21_V_per_m2": -4.4, "asymmetry": 0.29, "Vzz_axis": "at 39° to its shortest bond (to Ag)", "isotope": "137Ba", "quadrupole_coupling_size_MHz": 25.1, "highest_NQR_line_MHz": 12.7}, "Ca1": {"Vzz_1e21_V_per_m2": -0.83, "asymmetry": 0.83, "isotope": "43Ca", "quadrupole_coupling_size_MHz": 0.819, "highest_NQR_line_MHz": 0.163}, "Ca2": {"Vzz_1e21_V_per_m2": 0.75, "asymmetry": 0.84, "isotope": "43Ca", "quadrupole_coupling_size_MHz": 0.743, "highest_NQR_line_MHz": 0.147}, "Ag1": {"Vzz_1e21_V_per_m2": 4.37, "asymmetry": 0.81}, "Ag2": {"Vzz_1e21_V_per_m2": -5.43, "asymmetry": 0.58}}}, "ground_state": {"method": "r²SCAN", "program": "dft", "energy_above_hull_meV_per_atom": 56, "magnetic_order": "none"}, "notes_on_the_results": {"notes": ["At Ca1, Ca2, Ag1 and Ag2, a coarser mesh of k-points may change the gradient by up to a quarter, or by 0.04 × 10²¹ V/m² where it is small.", "Where the asymmetry is near 1, Vzz's sign and axis say little."]}, "run_times": {"this_property": ["r²SCAN single point with electric field gradients, 2 runs (10 atoms): 32 s (600 k-points) and 52 s (1,152 k-points) on 16 vCPUs (AMD EPYC)."]}}